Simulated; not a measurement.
{"formula": "Gd2FeCoSi2", "space_group": "P-4m2", "property": "optical response and colour of a metal", "method": {"name": "r²SCAN", "program": "dft", "known_error": "In our tests on 21 metals, its reflectance near 633 nm missed the measured one by 4 percentage points in the median, but by 19 to 28 in copper, TiN and AuAl₂, and in an earlier test by 38 in VN."}, "notes": ["The spectrum is that of independent particles, without local fields or spin–orbit coupling. The free electrons' damping isn't calculated, but taken as 0.1 eV. The transitions between bands are smeared by 0.1 eV, and their lifetimes, which would smooth peaks and dips, are left out.", "A reflectance is a flat surface's at normal incidence, and the colour is that of its mirror reflection in daylight. They and ε are means over polarisations. The film is free-standing and has that mean ε, and the sunlight is AM1.5G. The sphere is far smaller than the wavelength, and a value for a range is a mean over photon energy.", "These are the figures of the magnetic order that is given, and can change much with that order. The plasma energy and colour can be far off if the moments are false. r²SCAN misplaces the f levels of Gd, so the transitions from or to them are unreliable.", "The lowest plasmon is taken as the first energy at which ε₁ rises through zero with an ε₂ under 2, or under 5 if that zero is sharp. The strongest peak of energy loss can lie far higher. Over 8 eV ε₁ often grazes zero, so the plasmon can be many eV wide, and another zero could have counted. Its energy hasn't been tested against measurement.", "The remaining notes are on the crystal's structure and ground state.", "r²SCAN puts the magnetic metals Cr, Fe and Co too low in energy beside many of their compounds, so one that has been made can seem unstable, most of all where that element is among its competing phases.", "r²SCAN can give a metal moments that are too large, or that the real one lacks, and can choose the wrong order."], "structure": {"cell": {"a": 4.029, "c": 6.643}, "sites": [["Gd", "2g", 0, 0.5, 0.3215], ["Fe", "1a", 0, 0, 0], ["Co", "1b", 0.5, 0.5, 0], ["Si", "2g", 0, 0.5, 0.8198]], "relaxed_in": "r²SCAN", "starting_structure": "a calculated one from the Open Quantum Materials Database"}, "values": {"unscreened_plasma_energy_of_free_electrons_eV": 3.16, "least_unscreened_plasma_energy_over_polarisations_eV": 2.49, "polarisation_of_plasmon_and_onset": "across c", "lowest_plasmon_eV": 16.02, "interband_onset_eV": null, "reflectance_percent": {"450 nm": 37, "550 nm": 40, "633 nm": 47, "650 nm": 48}, "permittivity_at_633_nm": {"ε1": -0.39, "ε2": 14}, "interband_ε2": {"0.5 eV": 39, "0.75 eV": 29, "1 eV": 25, "1.25 eV": 24, "1.5 eV": 17, "2 eV": 13, "3 eV": 10, "5 eV": 8.4}, "plasmonic_quality_−ε1/ε2_at_633_nm": 0.03, "colour_CIELAB": {"L*": 70, "a*": 6, "b*": 5, "C*": 8}, "sunlight_absorbed_by_an_opaque_piece_percent": 51, "daylight_through_a_10_nm_film_percent": 39, "width_of_hyperbolic_range_eV": 0.0, "absorption_of_a_small_sphere_in_water_um2_per_um3": {"400 to 700 nm": 18, "700 to 1350 nm": 6.9}, "mean_interband_ε2_from_800_to_2500_nm": 26}, "ground_state": {"method": "r²SCAN", "program": "dft", "energy_above_hull_meV_per_atom": 59, "magnetic_order": "ferrimagnetic"}, "notes_on_the_results": {"notes": ["The free electrons' plasma energy is 3.16 eV (3.4 across c and 2.5 along c). The plasmon is given for light polarised across c, where the crystal conducts best. That polarisation's ε₁ first rises through zero at 1.01 eV, but with an ε₂ of 25 that is too damped to count as a plasmon. The lowest zero that is sharp, or has little loss, is the plasmon at 16.02 eV.", "For light polarised across c, the ε₂ of the transitions between bands is already over 1 at 0.3 eV, the lowest energy that is looked at, so no onset is given. A clear window, in which it stays under 1 just above the plasmon, is looked for only where the plasmon lies under 5 eV.", "At 633 nm, by axis, ε is −1.2 + 15i across c and 1.2 + 10i along c. Depending on the polarisation, it reflects 51% across c and 41% along c, a contrast of 10 points.", "The absorption of a small sphere of it in water has no strong, clear peak between 0.5 and 5 eV, but rises to 49 μm² per μm³ by 5 eV. The sphere's plasmon needs ε₁ near −3.5 and a small ε₂.", "From 1.74 eV to 2.25 eV, ε₁ is negative for one polarisation and positive for another, and that is the widest of several such stretches. But to count as hyperbolic it has to be larger in size than ε₂ in both, and no such range is 0.05 eV wide. Within that stretch it comes nearest at 2.08 eV, where ε is −2.2 + 13i across c and 3.2 + 9.5i along c."]}, "run_times": {"this_property": ["r²SCAN single point with independent-particle optics (6 atoms, 800 k-points, 400-point k-mesh for the optics, 115 bands, k·p interpolation between the k-points, spin-polarised): 87 s on 4 vCPUs (AMD EPYC)."]}}